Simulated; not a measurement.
{"formula": "Nb3Ru", "space_group": "Pm-3n", "property": "phonon-limited electrical resistivity", "method": {"name": "Harmonic phonons and their coupling to the electrons by linear response in r²SCAN, without spin–orbit coupling, and then the Boltzmann equation, whose result our own script scales to the converged plasma energy", "program": "dft", "known_error": "In our tests it gave 0.35 to 1.6 times the measured resistivities of 37 compounds, and typically 0.85 times."}, "notes": ["Its metals are perfectly ordered here, and a real alloy of them may not be. The resistivity is the ordered model's. Scattering by disorder is left out, and can far outweigh the phonons', so the disordered alloy's may be many times higher.", "The mesh of phonons stands for a supercell 15 Å wide. The electrons' smearing of 0.4 eV, with which the phonons were calculated, can hide a weak charge-density wave.", "The wire is a square one, whose walls scatter every electron diffusely.", "In our tests on 20 superconductors, λ in r²SCAN was typically 1.5 times the value inferred from experiment."], "caution": "Some of these results are doubtful; see the notes after them.", "structure": {"cell": {"a": 5.142}, "sites": [["Nb", "6c", 0.25, 0, 0.5], ["Ru", "2a", 0, 0, 0]], "relaxed_in": "r²SCAN", "starting_structure": "a calculated one from the Alexandria database"}, "values": {"resistivity_300K_microohm_cm": 28, "resistivity_rise_300K_percent_per_K": 0.37, "resistivity_77K_microohm_cm": 3.6, "resistivity_of_8nm_wire_along_best_of_three_axes_300K_microohm_cm": 35, "current_weighted_mean_free_path_300K_nm": 4.3, "drude_lifetime_300K_fs": 7.8, "electronic_thermal_conductivity_by_wiedemann_franz_300K_W_per_m_K": 27, "plasma_energy_eV": 4.8, "root_mean_square_fermi_speed_1e6_m_per_s": 0.43, "states_of_both_spins_at_fermi_level_per_eV_per_atom": 0.81, "electron_phonon_coupling_lambda": 0.53, "transport_electron_phonon_coupling": 0.56, "phonon_energy_below_which_half_of_the_transport_coupling_lies_meV": 20}, "ground_state": {"method": "r²SCAN", "program": "dft", "energy_above_hull_meV_per_atom": 9, "magnetic_order": "none"}, "notes_on_the_results": {"notes": ["In μΩ cm, the resistivity is 1207 times the transport coupling, λ_tr, over the square of the plasma energy in eV, times 0.94 for how fully 300 K excites the phonons, and times 0.98 for the rest: the current favours the states that scatter least, and the bands change within kT of the Fermi level. The rise with temperature and the value at 77 K are by Ziman's formula, which at 77 K lay 10 to 80% above the full Boltzmann equation in our tests.", "The mean free path isn't scaled to the converged plasma energy, and its convergence with the mesh for the Fermi surface wasn't checked. With an eighth of the points on the mesh for the Fermi surface, the resistivity comes out 3% lower, and the wire's differs by 4%. The full mesh's density of states is within 3% of the converged one. The phonons' own mesh wasn't refined. The phonons were calculated directly at none of the wavevectors that would double the primitive cell, so an instability there could be missed.", "The remaining notes are on the crystal's structure and ground state.", "The crystal lies 9 meV per atom above another structure of this formula, one from OQMD in space group P4/mmm."]}, "run_times": {"this_property": ["r²SCAN single point, 2 runs (8 atoms): 5 s (5×5×5 k-mesh) and 9 s (686 k-points) on 4 vCPUs (AMD EPYC).", "r²SCAN relaxation (8 atoms, 250 k-points, 4 steps): 26 s on 4 vCPUs (AMD EPYC).", "r²SCAN DFPT electron–phonon coupling with its ground state, Boltzmann resistivity and Eliashberg equations (8 atoms, 6×6×6 k-mesh, 3×3×3 q-mesh, 16×16×16 fine k- and q-mesh): 30 min on 60 vCPUs (Intel Xeon).", "Together these used 30 vCPU-hours."]}}